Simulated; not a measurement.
{"formula": "SmMgPd", "space_group": "P-62m", "property": "optical response and colour of a metal", "method": {"name": "r²SCAN", "program": "our DFT code", "known_error": "In our tests on 21 metals, its reflectance near 633 nm missed the measured one by 4 percentage points in the median, but by 19 to 28 in copper, TiN and AuAl₂, and in an earlier test by 38 in VN."}, "notes": ["The spectrum is that of independent particles, without local fields or spin–orbit coupling. The free electrons' damping isn't calculated, but taken as 0.1 eV. The transitions between bands are smeared by 0.1 eV, and their lifetimes, which would smooth peaks and dips, are left out.", "A reflectance is a flat surface's at normal incidence, and the colour is that of its mirror reflection in daylight. They and ε are means over polarisations. The film is free-standing and has that mean ε, and the sunlight is AM1.5G. The sphere is far smaller than the wavelength, and a value for a range is a mean over photon energy. The dip is the lowest clear local minimum from 390 to 750 nm, and its place is only rough.", "The 4f electrons of Sm are held in the core, so every transition from or to them is missing.", "The lowest plasmon is taken as the first energy at which ε₁ rises through zero with an ε₂ under 2, or under 5 if that zero is sharp. The strongest peak of energy loss can lie far higher. Over 8 eV ε₁ often grazes zero, so the plasmon can be many eV wide, and another zero could have counted. Its energy hasn't been tested against measurement.", "The remaining notes are on the crystal's structure and ground state.", "Sm is calculated as trivalent, with its 4f electrons held in the core, so their moment and levels are left out. Its PAW file is pslibrary's, regenerated with an added f projector that was set by agreement with VASP."], "values": {"unscreened_plasma_energy_of_free_electrons_eV": 3.29, "least_unscreened_plasma_energy_over_polarisations_eV": 2.94, "polarisation_of_plasmon_and_onset": "along c", "lowest_plasmon_eV": 11.78, "interband_onset_eV": null, "reflectance_percent": {"450 nm": 46, "550 nm": 62, "633 nm": 62, "650 nm": 63}, "permittivity_at_633_nm": {"ε1": -8.5, "ε2": 17}, "dip_in_reflectance": {"wavelength_nm": 410, "reflectance_percent": 42}, "interband_ε2": {"0.5 eV": 94, "0.75 eV": 58, "1 eV": 38, "1.25 eV": 20, "1.5 eV": 19, "2 eV": 16, "3 eV": 9.3, "5 eV": 5.2}, "plasmonic_quality_−ε1/ε2_at_633_nm": 0.51, "colour_CIELAB": {"L*": 82, "a*": -3, "b*": 14, "C*": 14}, "sunlight_absorbed_by_an_opaque_piece_percent": 37, "daylight_through_a_10_nm_film_percent": 33, "width_of_hyperbolic_range_eV": 0.0, "absorption_of_a_small_sphere_in_water_um2_per_um3": {"400 to 700 nm": 24, "700 to 1350 nm": 5.8}, "mean_interband_ε2_from_800_to_2500_nm": 41}, "structure": {"cell": {"a": 7.595, "c": 4.025}, "sites": [["Sm", "3f", 0.4153, 0, 0], ["Mg", "3g", 0.7604, 0, 0.5], ["Pd", "1a", 0, 0, 0], ["Pd", "2d", "1/3", "2/3", 0.5]], "relaxed_in": "r²SCAN", "starting_structure": "a calculated one from the Materials Project"}, "ground_state": {"method": "r²SCAN", "program": "our DFT code", "energy_above_hull_meV_per_atom": 0, "magnetic_order_without_4f_moments": "none"}, "notes_on_the_results": {"notes": ["The free electrons' plasma energy is 3.29 eV (2.9 across c and 3.9 along c). The plasmon is given for light polarised along c, where the crystal conducts best. That polarisation's ε₁ first rises through zero at 2.57 eV, but with an ε₂ of 8.2 that is too damped to count as a plasmon. The lowest zero that is sharp, or has little loss, is the plasmon at 11.78 eV.", "Up to 8 eV, the mean ε₂ of the transitions between bands has a local peak of 11 at 3.3 eV. For light polarised along c, the ε₂ of the transitions between bands is already over 1 at 0.3 eV, the lowest energy that is looked at, so no onset is given. A clear window, in which it stays under 1 just above the plasmon, is looked for only where the plasmon lies under 5 eV.", "At 633 nm, depending on the polarisation, it reflects 64% across c and 59% along c, a contrast of 5 points.", "Between 0.5 and 5 eV, a small sphere of it in water absorbs with its most prominent peak at 2.80 eV, where its cross-section for each volume is 35 μm² per μm³ and ε is −2.6 + 7.1i for the polarisation that absorbs most. By 5 eV that cross-section has risen further, to 95. The sphere's plasmon needs ε₁ near −3.5 and a small ε₂.", "From 2.58 eV to 2.93 eV, ε₁ is negative for one polarisation and positive for another. But to count as hyperbolic it has to be larger in size than ε₂ in both, and no such range is 0.05 eV wide. Within that stretch it comes nearest at 2.68 eV, where ε is −3.9 + 7.7i across c and 1.7 + 9.9i along c."]}, "run_times": {"this_property": ["Our DFT code, r²SCAN single point with independent-particle optics (9 atoms, 396 k-points, 87 empty bands): 21 min on 4 vCPUs (AMD EPYC)."]}}